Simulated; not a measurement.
{"formula": "LaAuS2", "space_group": "Pbcm", "property": "Bader charges", "method": {"name": "r²SCAN, with Bader's analysis of the density", "program": "our DFT code", "known_error": "In our tests on over 100 crystals, our DFT code's and VASP's mean charges of an element differed by 0.01 e in the median, and by about 0.3 e at most, in perchlorates, where our DFT code's match a calculation with all the electrons."}, "notes": ["Sites are numbered by element in the order of the structure's list, and are given only where an element's atoms differ by 0.05 e or more.", "A Bader charge is not an oxidation state: in a salt it's usually smaller, and in an alloy it also counts how the atoms share the space.", "Our own script averages the atoms' charges, and gives any maximum of the density on a bond between two like atoms of a non-metal or metalloid to those atoms.", "The values leave out spin–orbit coupling.", "The remaining notes are on the crystal's structure and ground state.", "The gap in r²SCAN is typically 20 to 30% too narrow, by our tests."], "caution": "The crystal's structure or ground state is in some doubt; see the notes after the results.", "structure": {"cell": {"a": 6.344, "b": 7.392, "c": 7.866}, "sites": [["La", "4d", 0.1612, 0.0373, 0.25], ["Au", "4c", 0.4963, 0.25, 0], ["S", "4c", 0.9234, 0.25, 0], ["S", "4d", 0.3947, 0.4047, 0.25]], "relaxed_in": "r²SCAN", "starting_structure": "a calculated one from the Open Quantum Materials Database"}, "values": {"mean_charges_e": {"La": 1.92, "Au": 0.0, "S": -0.96}, "charges_of_unlike_sites_e": {"S1": -1.18, "S2": -0.73}, "mean_basin_volumes_Å3": {"La": 20.7, "Au": 22.4, "S": 24.5}}, "ground_state": {"method": "r²SCAN", "program": "our DFT code", "energy_above_hull_meV_per_atom": 42, "magnetic_order": "none"}, "notes_on_the_results": {"notes": ["The remaining notes are on the crystal's structure and ground state.", "The crystal's relaxation began in space group P2_1/c with 16 atoms in the primitive cell, and ended within 0.03 Å of the higher symmetry of space group Pbcm.", "Another structure of this formula, one from Alexandria in space group Pnnm, lies 28 meV per atom below the crystal."]}, "run_times": {"this_property": ["Our DFT code, r²SCAN single point with Bader charges (16 atoms, 120 k-points): 27 s on 4 vCPUs (AMD EPYC)."]}}